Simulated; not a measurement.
{"formula": "MnPt", "space_group": "P4/mmm", "property": "optical response and colour of a metal", "method": {"name": "r²SCAN", "program": "dft", "known_error": "In our tests on 21 metals, its reflectance near 633 nm missed the measured one by 4 percentage points in the median, but by 19 to 28 in copper, TiN and AuAl₂, and in an earlier test by 38 in VN."}, "notes": ["The spectrum is that of independent particles, without local fields or spin–orbit coupling. The free electrons' damping isn't calculated, but taken as 0.1 eV. The transitions between bands are smeared by 0.1 eV, and their lifetimes, which would smooth peaks and dips, are left out.", "A reflectance is a flat surface's at normal incidence, and the colour is that of its mirror reflection in daylight. They and ε are means over polarisations. The film is free-standing and has that mean ε, and the sunlight is AM1.5G. The sphere is far smaller than the wavelength, and a value for a range is a mean over photon energy.", "These are the figures of the magnetic order that is given, and can change much with that order. The plasma energy and colour can be far off if the moments are false.", "The lowest plasmon is taken as the first energy at which ε₁ rises through zero with an ε₂ under 2, or under 5 if that zero is sharp. The strongest peak of energy loss can lie far higher. Over 8 eV ε₁ often grazes zero, so the plasmon can be many eV wide, and another zero could have counted. Its energy hasn't been tested against measurement.", "The remaining notes are on the crystal's structure and ground state.", "r²SCAN can give a metal moments that are too large, or that the real one lacks, and can choose the wrong order.", "r²SCAN's large moments on Mn made several metals' volumes over 5% too large in our tests."], "values": {"unscreened_plasma_energy_of_free_electrons_eV": 2.63, "polarisation_of_plasmon_and_onset": "none, as they are those of the mean ε", "lowest_plasmon_eV": 21.71, "interband_onset_eV": 0.43, "reflectance_percent": {"450 nm": 65, "550 nm": 66, "633 nm": 67, "650 nm": 67}, "permittivity_at_633_nm": {"ε1": 6.3, "ε2": 58}, "interband_ε2": {"0.5 eV": 2.2, "0.75 eV": 5.7, "1 eV": 15, "1.25 eV": 22, "1.5 eV": 33, "2 eV": 55, "3 eV": 19, "5 eV": 6.3}, "colour_CIELAB": {"L*": 85, "a*": -1, "b*": 1, "C*": 2}, "sunlight_absorbed_by_an_opaque_piece_percent": 39, "daylight_through_a_10_nm_film_percent": 9, "width_of_hyperbolic_range_eV": 0.0, "absorption_of_a_small_sphere_in_water_um2_per_um3": {"400 to 700 nm": 8.5, "700 to 1350 nm": 1.4}, "mean_interband_ε2_from_800_to_2500_nm": 16}, "structure": {"cell": {"a": 2.834, "c": 3.659}, "sites": [["Mn", "1a", 0, 0, 0], ["Pt", "1d", 0.5, 0.5, 0.5]], "relaxed_in": "r²SCAN", "starting_structure": "a measured one from the Crystallography Open Database"}, "ground_state": {"method": "r²SCAN", "program": "dft", "energy_above_hull_meV_per_atom": 0, "magnetic_order": "antiferromagnetic"}, "notes_on_the_results": {"notes": ["The mean ε₁ first rises through zero at 0.41 eV, but with an ε₂ of 10 that is too damped to count as a plasmon. The lowest zero that is sharp, or has little loss, is the plasmon at 21.71 eV.", "Up to 8 eV, the mean ε₂ of the transitions between bands has a local peak of 62 at 1.9 eV. It first reaches 1 at 0.43 eV. A clear window, in which it stays under 1 just above the plasmon, is looked for only where the plasmon lies under 5 eV.", "At 633 nm, depending on the polarisation, it reflects 64% across c and 73% along c, a contrast of 9 points.", "The absorption of a small sphere of it in water has no strong, clear peak between 0.5 and 5 eV, but rises to 84 μm² per μm³ by 5 eV. The sphere's plasmon needs ε₁ near −3.5 and a small ε₂.", "From 2.00 eV to 2.27 eV, ε₁ is negative for one polarisation and positive for another. But to count as hyperbolic it has to be larger in size than ε₂ in both, and no such range is 0.05 eV wide. Within that stretch it comes nearest at 2.04 eV, where ε is 4.5 + 41i across c and −8.8 + 71i along c."]}, "run_times": {"this_property": ["r²SCAN single point with independent-particle optics (4 atoms, 3,528 k-points, 39 empty bands, spin-polarised): 28 min on 4 vCPUs (AMD EPYC)."]}}